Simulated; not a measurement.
{"formula": "HfNbV", "space_group": "Imma", "property": "electric field gradients and quadrupole couplings", "method": {"name": "r²SCAN", "program": "dft", "known_error": "In our tests on 74 crystals, none a known magnet or with a U, 83 quadrupole couplings lay typically 10% from the measured ones, but small ones can be far off, and in four salts with nearly degenerate d orbitals Fe's Mössbauer splittings were mostly 1.6 to 3 times too large."}, "notes": ["The gradients are for atoms at rest. Vzz is the tensor's principal value of largest size. A coupling is the size of eQVzz/h, for the isotope's tabulated quadrupole moment Q (Stone, IAEA, INDC(NDS)-0833, 2021).", "Spin–orbit coupling is left out, which can move the gradients at and beside Hf. In our tests it moved some heavy elements' by next to nothing, and Bi's in Bi₂Se₃ by over half.", "The gradients are those of the magnetic state, whose order, uneven filling of the orbitals or slight distortion can give a site a gradient or an asymmetry that the structure's symmetry forbids. Where it makes a site's atoms differ, the largest is given. An NQR line leaves out the hyperfine field of that order, which would split it.", "The remaining notes are on the crystal's structure and ground state.", "r²SCAN can give a metal moments that are too large, or that the real one lacks, and can choose the wrong order."], "caution": "Some of these results are doubtful; see the notes after them.", "values": {"sites": {"Hf": {"Vzz_1e21_V_per_m2": 6.2, "asymmetry": 0.14, "isotope": "177Hf", "quadrupole_coupling_size_MHz": 505, "highest_NQR_line_MHz": 108}, "Nb": {"Vzz_1e21_V_per_m2": -9.39, "asymmetry": 0.95, "Vzz_axis": "along a", "isotope": "93Nb", "quadrupole_coupling_size_MHz": 72.6, "highest_NQR_line_MHz": 11.2}, "V": {"Vzz_1e21_V_per_m2": -2.88, "asymmetry": 0.17, "isotope": "51V", "quadrupole_coupling_size_MHz": 3.62, "highest_NQR_line_MHz": 0.774}}}, "structure": {"cell": {"a": 5.499, "b": 5.475, "c": 7.289}, "sites": [["Hf", "4e", 0, 0.25, 0.6182], ["Nb", "4a", 0, 0, 0], ["V", "4c", 0.25, 0.25, 0.25]], "relaxed_in": "r²SCAN", "starting_structure": "a calculated one from the Alexandria database"}, "ground_state": {"method": "r²SCAN", "program": "dft", "energy_above_hull_meV_per_atom": 66, "magnetic_order": "antiferromagnetic"}, "notes_on_the_results": {"notes": ["By Löwdin's projections, Nb's d orbitals hold 4.63 electrons, and dxy + dx²−y² − (dxz + dyz)/2 − dz² is +0.04, with z along the axis of Vzz. These counts move charge from anions to cations, so they compare only between sites with like neighbours, and to about 0.03 electron. A positive imbalance makes Vzz more positive, but uneven p orbitals, which aren't counted, often outweigh it.", "At Hf and V, a coarser mesh of k-points may change the gradient by up to a quarter, or by 0.04 × 10²¹ V/m² where it is small.", "Where the asymmetry is near 1, Vzz's sign and axis say little.", "The remaining notes are on the crystal's structure and ground state.", "Against the structure on which the magnetic orders were first compared, the lowest one's relaxation strains the crystal by up to 2.9%."]}, "run_times": {"this_property": ["r²SCAN single point with electric field gradients, 2 runs (12 atoms, spin-polarised): 58 s (392 k-points) and 1.9 min (864 k-points) on 16 vCPUs (Intel Xeon).", "r²SCAN single point (12 atoms, 392 k-points, spin-polarised): 1.8 min on 16 vCPUs (Intel Xeon).", "Together these used 75 vCPU-minutes."]}}